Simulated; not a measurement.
{"formula": "Cs5OBr2", "space_group": "C2", "property": "relaxed structure and formation energy", "method": {"name": "r²SCAN+rVV10", "program": "dft"}, "notes": ["A label such as Cs1 counts that element's sites, in the structure's order.", "The formation energy is relative to bcc Cs, O₂ molecules and solid Br₂.", "Its gap is called direct or indirect in the zone of the magnetic cell, which is twice as large as the crystal's primitive cell and folds its bands.", "r²SCAN+rVV10 can choose the wrong magnetic order, or give one to a crystal that really has none."], "caution": "Some of these results are doubtful; see the notes after them.", "structure": {"cell": {"a": 16.074, "b": 7.074, "c": 9.238, "beta": 126.58}, "sites": [["Cs", "2a", 0, 0, 0], ["Cs", "4c", 0.0281, 0.4741, 0.7447], ["Cs", "4c", 0.2222, 0.432, 0.2744], ["O", "2a", 0, 0.3876, 0], ["Br", "4c", 0.2281, 0.43, 0.6734]], "relaxed_in": "r²SCAN+rVV10", "before_relaxation": {"source": "a calculated one from the Alexandria database", "space_group": "C2", "cell": {"a": 16.058, "b": 7.288, "c": 10.374, "beta": 130.19}, "sites": [["Cs", "2a", 0, 0, 0], ["Cs", "4c", 0.0544, 0.4527, 0.7885], ["Cs", "4c", 0.2252, 0.4363, 0.2928], ["O", "2a", 0, 0.3779, 0], ["Br", "4c", 0.2106, 0.4349, 0.6321]]}}, "values": {"formation_energy_eV_per_atom": -1.416, "cohesive_energy_eV_per_atom": 2.63, "band_gap_eV": 0.15, "gap_is_direct": false, "least_direct_gap_eV": 0.37, "density_g_per_cm3": 3.31, "volume_Å3_per_atom": 52.72, "magnetic_order": "antiferromagnetic", "kind_of_order_is_decided_in_this_method": true, "net_moment_μB_per_formula_unit": 0.0, "dimensions_of_bonding": 3, "is_polar": true, "nearest_neighbours_Å": {"Cs–O": 2.72, "Cs–Br": 3.57}, "neighbours": {"Cs1": "1 O at 2.74 Å and 2 Br at 3.57 Å [CsOBr₂, flat, with angles of 98 and 164°]", "Cs2": "1 O at 2.72 Å and 2 Br at 3.61 and 3.66 Å [CsOBr₂, with angles of 104, 111 and 139°]", "Cs3": "1 O at 2.91 Å and 3 Br (1 at 3.58, 1 at 3.61 and 1 at 3.63 Å) [CsOBr₃, with angles of 89 to 159°]", "O": "5 Cs (2 at 2.72, 1 at 2.74 and 2 at 2.91 Å)", "Br": "6 Cs at 3.57 to 3.66 Å"}, "shortest_distances_of_other_pairs_Å": {"Cs–Cs": 3.93}, "energy_above_hull_meV_per_atom": null}, "notes_on_the_results": {"notes": ["A learned potential took the first steps in at least one of the crystal's relaxations, and DFT finished the one that gave this structure. No distortion of lower symmetry was looked for, except any that an order of spins or orbitals brings, so the crystal may be unstable against one.", "The energy above the hull has no value, since the competing phases weren't searched for spins that no one atom holds, which could lower them too. Nor were the elements, so the formation energy may be too low. The crystal's state without spin lies at least 94 meV per atom above the hull, by our list of measured and predicted phases in the same method, and perhaps much more.", "The crystal's relaxation moved far from the starting structure.", "The spin density's absolute value adds up to 0.72 μB per formula unit, and the moments within atomic spheres, without their signs, to 0.03. Before it's relaxed, this state lies 8.7 meV per atom below the one without spin. Another pattern of the spins is too close in energy to rank, so the pattern is in doubt, and with it the bands near the Fermi level. DFT often gives a crystal a spread spin that the real one lacks, so that spin, and any gap that it opens, may not be real.", "In its magnetic order, a distortion strains the crystal by up to 0.4% and shifts atoms by up to 0.01 Å, which is averaged out in the structure that is given."], "on_the_method": {"known_error": "On compounds with a large volume per atom in our tests, it missed measured formation enthalpies by 0.06 eV per atom and volumes by 1.7% on average. Its competing phases and elements may have used any of our builds. Put on one zero, their energies agreed within 0.13 meV per atom in nine of ten, but about one magnetic run in fifty ended in another state."}}, "run_times": {"relaxation_and_ground_state": ["The learned potential PET-MAD, first guess at the structure, which DFT may not use (8 atoms): 9 s on 4 vCPUs (AMD EPYC).", "r²SCAN+rVV10 single point, 3 runs (8 atoms): from 30 s (108 k-points, light settings) to 33 s (24 k-points, spin-polarised) on 4 vCPUs (Intel Xeon), summing to 96 s.", "r²SCAN+rVV10 single point (8 atoms, 108 k-points, spin-polarised, light settings): 12 s on 16 vCPUs (AMD EPYC).", "r²SCAN+rVV10 relaxation, 5 runs (8 atoms): from 6 s (96 k-points, 2 steps) to 27 s (96 k-points, 16 steps) on 16 vCPUs, summing to 85 s.", "r²SCAN+rVV10 single point, 28 runs: from 23 s (8 atoms, 48 k-points, spin-polarised, light settings) to 3.7 min (16 atoms, 128 k-points, spin-polarised) on 4 vCPUs (Intel Xeon), summing to 35 min.", "r²SCAN+rVV10 single point, 3 runs (16 atoms, spin-polarised): from 2.8 min to 2.9 min (both of those: 128 k-points) on 16 vCPUs (Intel Xeon), summing to 8.4 min.", "r²SCAN+rVV10 relaxation (16 atoms, 128 k-points, spin-polarised, 5 steps): 3.3 min on 16 vCPUs (Intel Xeon).", "r²SCAN+rVV10 single point with band energies, 2 runs (16 atoms, 128 k-points, spin-polarised): 3.6 min (bands at 51 k-points) and 4.5 min (bands at 104 k-points) on 16 vCPUs (Intel Xeon).", "Together these used 8.1 vCPU-hours."]}}